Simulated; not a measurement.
{"material": "amorphous SiO₂/largely crystalline HfO₂ with an oxide layer of 50% Ba and 50% La, at 3.6×10¹⁴ cations/cm²", "family": "thinner and thicker dipole layers between amorphous silica and largely crystalline hafnia", "design": {"dopant": "La", "codopant": "Ba", "share": 50, "cations": 4}, "added_cations_1e14_per_cm2": {"Ba": 1.81, "La": 1.81}, "method": "Learned potentials made this structure. NEP89 quenched the two films, and PET-MAD relaxed them, and then, with every mass set to 25 u, melted the middle of the stack at 5000 K, held it at 3200 K for 4.5 ps, cooled it to 1400 K in 9 ps and then to 100 K, and relaxed it. r²SCAN at 500 eV (PAW, Γ point, dipole correction) then relaxed it for up to 12 steps, towards 0.12 eV/Å. Atoms tagged 0 stayed where the potentials put them, and those tagged 2 moved as one body. The undoped stacks' and crystalline oxides' values were calculated beforehand in the DFT code, with the same PAW files. A threshold shift is the vacuum step of a blank, which is the same stack with a layer of HfO₂, less this stack's. The blank's layer has as many cations as this one. What HSE06 adds to the blank is taken from a blank with eight. No cell was tested for whether bonds still join the silica to the hafnia.", "check_against_measurements": "At this dose the method failed its check. With La, Al and Y, mean shifts from the blank were 0.165 V off, where predicting no shift gives 0.166, though the three came out in the measured order. From the stack with no layer, which wasn't the check's zero, they were 0.05 V off. The measured values were interpolated or scaled from other doses, and the other elements and quantities are unchecked at this one. No measured shift was compared for Ba. Measured with La alone, in other stacks: −55 mV for each 10¹⁴/cm² (Suarez-Segovia et al., IEEE Electron Device Letters), and −0.35 V from a cap of unknown dose (Sato et al., VLSI Symposium 2008).", "limits": "There is no silicon channel, gate metal or fixed charge, and the layer was put at the interface by hand. The potentials have no explicit long-range electrostatics. PET-MAD's energies favour large dipoles more than r²SCAN's do, so it probably exaggerates differences between layers. The slab's free faces can set its gap. The melt's height is fixed by an assumed volume for each oxide, which the added thickness mostly repeats.", "note": "This is one small glass. Its step scatters from glass to glass by 0.6 to 1.2 V, depending on the layer, so only the mean of many is a prediction. A state's shares are as the DFT code divides it among the atoms, and another division would give other shares.", "zero_of_the_shifts": "The blank only adds HfO₂ to HfO₂, which should shift nothing, yet its vacuum step lies 0.21 ± 0.05 V from that of the stack with no layer, for an unknown cause. So the zero of these shifts is unsure by about that much, and those from the blank were mostly more negative than the measured ones.", "threshold_shift_of_all_cells_V": {"mean": -0.642, "standard_error": 0.069, "cells": 128, "mean_from_the_stack_with_no_layer": -0.429}, "r2SCAN": {"vacuum_step_hafnia_less_silica_eV": 0.354, "slab_gap_eV": 3.76, "highest_filled_state_shares": {"O": 0.96, "Si": 0.0, "Hf": 0.04, "Ba": 0.0, "La": 0.0}, "lowest_empty_state_shares": {"O": 0.65, "Si": 0.28, "Hf": 0.01, "Ba": 0.0, "La": 0.06}, "threshold_shift_V": -1.604, "largest_force_left_eV_per_angstrom": 0.437, "dopants": {"Ba": {"effective_coordination_number": 6.19, "oxygen_bond_angstrom": 2.714, "share_of_its_oxygens_on_Si": 0.5, "share_of_its_oxygens_on_Hf": 0.64}, "La": {"effective_coordination_number": 4.14, "oxygen_bond_angstrom": 2.306, "share_of_its_oxygens_on_Si": 0.67, "share_of_its_oxygens_on_Hf": 0.44}}, "Si_O_Si_bridges": 43, "oxygens_on_one_Si": 10, "O_O_bonds": 0}, "structure_from_the_learned_potentials": {"cell_angstrom": [10.5, 10.5, 28.0], "elements": "O O Si O O O O O O Si Si Si Si O O Si O Si O O O Si Si O O Si O O Si O O O O Si O Si Si O O Si O O O O O O O O Si O O O Si O O O O Si Si Si Si O Si Si O O O O O Si O O Hf O O Hf O Hf Hf O O O Hf Hf O O Hf O Hf O Hf O O O Hf O Hf O O O O O Hf O O O O O O O O O O O O O O O O Hf O O Hf Hf O O O Hf O O Hf Hf O O O Hf O O Hf Hf O Hf Hf Hf Ba O La La O O O O Ba", "tags": "110010010100100011101110111010101001111001101001011001010110000100111010212121212121211122222212111112212222111211112111111211222211222212212122111111111", "positions_angstrom": [[9.923, 7.119, 14.976], [4.313, 8.598, 9.843], [0.344, 5.976, 6.189], [9.718, 9.804, 5.378], [4.314, 2.461, 10.365], [4.152, 6.838, 7.876], [7.251, 0.693, 5.262], [9.232, 4.388, 10.463], [0.529, 8.757, 7.496], [7.042, 9.912, 11.317], [0.458, 9.596, 8.868], [3.5, 6.407, 6.449], [5.734, 5.656, 11.948], [6.832, 5.11, 6.739], [0.654, 3.058, 7.921], [5.507, 4.121, 6.608], [6.895, 10.335, 9.762], [9.463, 8.316, 11.223], [7.706, 5.804, 9.002], [6.113, 8.684, 7.882], [1.646, 2.429, 10.266], [5.413, 3.488, 9.741], [8.37, 5.771, 10.463], [4.323, 5.068, 5.992], [0.58, 5.731, 12.928], [2.821, 8.454, 10.512], [2.692, 3.971, 11.968], [5.189, 3.599, 8.116], [0.482, 2.047, 9.216], [5.562, 2.706, 5.736], [7.346, 5.804, 11.666], [8.28, 10.356, 7.465], [7.934, 0.469, 12.114], [6.818, 10.139, 8.148], [4.544, 0.043, 5.346], [0.434, 7.134, 13.699], [2.978, 2.522, 11.332], [5.643, 9.763, 12.128], [9.8, 9.278, 9.959], [5.759, 1.071, 5.899], [3.595, 9.379, 7.496], [5.126, 7.151, 11.985], [6.966, 2.974, 10.002], [9.48, 6.137, 7.119], [2.98, 1.457, 12.514], [8.721, 3.647, 7.469], [3.735, 7.748, 5.487], [1.805, 9.431, 9.761], [0.486, 8.895, 5.862], [9.526, 2.005, 9.968], [9.601, 6.81, 10.598], [1.92, 6.02, 6.667], [4.563, 8.34, 8.3], [8.316, 2.916, 12.296], [1.916, 9.595, 5.418], [5.214, 4.863, 10.606], [0.292, 7.362, 5.293], [4.63, 8.54, 12.596], [8.437, 1.563, 13.223], [8.717, 0.44, 5.994], [3.476, 9.358, 5.868], [0.119, 4.393, 5.71], [10.071, 3.192, 6.705], [8.434, 2.96, 10.689], [9.642, 1.796, 5.992], [0.574, 0.648, 8.492], [3.152, 8.915, 12.027], [10.33, 8.301, 12.588], [7.365, 1.537, 14.455], [8.234, 5.179, 7.606], [7.875, 8.522, 11.456], [5.866, 0.78, 7.495], [6.652, 5.885, 21.211], [6.641, 6.021, 19.101], [4.903, 6.999, 20.92], [7.716, 4.721, 17.983], [6.651, 4.512, 22.683], [4.841, 6.795, 18.229], [1.405, 3.222, 22.311], [6.713, 0.558, 19.131], [3.154, 4.512, 22.682], [5.496, 5.045, 13.391], [8.404, 8.472, 22.307], [1.385, 1.159, 18.071], [1.406, 9.727, 20.725], [8.571, 9.604, 17.566], [8.102, 8.046, 18.664], [10.29, 1.015, 19.269], [3.152, 5.885, 21.209], [3.153, 9.762, 22.683], [10.153, 0.639, 21.207], [10.153, 4.515, 22.684], [3.154, 2.072, 22.738], [6.654, 7.321, 22.736], [1.67, 8.166, 18.795], [1.405, 4.476, 20.728], [10.205, 6.355, 16.885], [1.798, 7.789, 14.288], [4.858, 2.908, 15.172], [2.993, 6.276, 19.025], [4.538, 8.725, 14.186], [8.402, 4.477, 20.728], [8.404, 3.221, 22.311], [7.608, 2.652, 17.777], [10.153, 2.073, 22.735], [3.152, 7.321, 22.734], [4.903, 1.75, 20.921], [10.153, 7.324, 22.735], [6.129, 8.464, 18.499], [1.672, 7.127, 16.978], [5.503, 0.675, 16.695], [8.402, 9.726, 20.723], [10.236, 7.506, 18.763], [6.901, 4.405, 16.096], [3.222, 0.603, 19.033], [3.656, 8.589, 17.92], [8.403, 7.001, 20.92], [9.568, 4.926, 18.271], [1.19, 9.704, 17.703], [6.506, 2.328, 16.049], [4.739, 6.987, 16.174], [0.659, 4.766, 16.325], [8.636, 0.964, 18.251], [6.653, 0.636, 21.211], [2.76, 10.206, 15.559], [4.602, 4.858, 17.493], [10.152, 9.765, 22.677], [1.404, 8.472, 22.307], [4.903, 9.723, 20.726], [1.405, 1.753, 20.92], [4.996, 10.243, 18.439], [2.498, 4.739, 17.274], [4.904, 4.474, 20.726], [6.654, 2.071, 22.737], [6.654, 9.762, 22.682], [4.904, 8.469, 22.31], [9.92, 1.369, 13.717], [8.403, 1.752, 20.92], [3.153, 0.636, 21.212], [5.013, 5.013, 15.354], [1.403, 7.001, 20.919], [3.118, 8.253, 15.716], [10.152, 5.887, 21.212], [4.904, 3.22, 22.309], [10.348, 9.901, 15.303], [8.158, 6.747, 17.17], [1.217, 5.166, 10.78], [4.249, 0.717, 14.271], [2.276, 6.972, 10.398], [3.039, 4.908, 15.38], [10.141, 1.374, 16.874], [2.258, 2.823, 17.421], [1.117, 3.409, 14.266]]}, "structure_after_r2SCAN": {"cell_angstrom": [10.5, 10.5, 28.0], "elements": "O O Si O O O O O O Si Si Si Si O O Si O Si O O O Si Si O O Si O O Si O O O O Si O Si Si O O Si O O O O O O O O Si O O O Si O O O O Si Si Si Si O Si Si O O O O O Si O O Hf O O Hf O Hf Hf O O O Hf Hf O O Hf O Hf O Hf O O O Hf O Hf O O O O O Hf O O O O O O O O O O O O O O O O Hf O O Hf Hf O O O Hf O O Hf Hf O O O Hf O O Hf Hf O Hf Hf Hf Ba O La La O O O O Ba", "tags": "110010010100100011101110111010101001111001101001011001010110000100111010212121212121211122222212111112212222111211112111111211222211222212212122111111111", "positions_angstrom": [[9.957, 7.055, 14.867], [4.299, 8.61, 9.833], [0.344, 5.976, 6.189], [9.718, 9.804, 5.378], [4.373, 2.399, 10.326], [4.152, 6.838, 7.876], [7.251, 0.693, 5.262], [9.239, 4.394, 10.387], [0.529, 8.757, 7.496], [6.994, 9.904, 11.317], [0.458, 9.596, 8.868], [3.5, 6.407, 6.449], [5.762, 5.604, 11.907], [6.832, 5.11, 6.739], [0.654, 3.058, 7.921], [5.507, 4.121, 6.608], [6.875, 10.308, 9.755], [9.479, 8.311, 11.19], [7.694, 5.819, 8.982], [6.113, 8.684, 7.882], [1.696, 2.423, 10.221], [5.453, 3.448, 9.721], [8.38, 5.774, 10.432], [4.323, 5.068, 5.992], [0.618, 5.654, 12.874], [2.803, 8.426, 10.481], [2.78, 3.953, 11.884], [5.189, 3.599, 8.116], [0.505, 2.043, 9.216], [5.562, 2.706, 5.736], [7.369, 5.825, 11.641], [8.28, 10.356, 7.465], [7.711, 0.598, 12.083], [6.818, 10.139, 8.148], [4.544, 0.043, 5.346], [0.494, 7.061, 13.619], [3.033, 2.486, 11.284], [5.595, 9.665, 12.101], [9.778, 9.284, 9.926], [5.759, 1.071, 5.899], [3.595, 9.379, 7.496], [5.092, 7.067, 11.951], [7.008, 2.939, 9.944], [9.48, 6.137, 7.119], [3.003, 1.418, 12.451], [8.721, 3.647, 7.469], [3.735, 7.748, 5.487], [1.789, 9.443, 9.779], [0.486, 8.895, 5.862], [9.564, 1.998, 9.98], [9.595, 6.823, 10.533], [1.92, 6.02, 6.667], [4.563, 8.34, 8.3], [8.347, 2.973, 12.266], [1.916, 9.595, 5.418], [5.27, 4.833, 10.549], [0.292, 7.362, 5.293], [4.592, 8.437, 12.595], [8.463, 1.587, 13.145], [8.717, 0.44, 5.994], [3.476, 9.358, 5.868], [0.119, 4.393, 5.71], [10.071, 3.192, 6.705], [8.46, 2.965, 10.66], [9.642, 1.796, 5.992], [0.574, 0.648, 8.492], [3.114, 8.797, 12.019], [10.408, 8.243, 12.508], [7.578, 1.595, 14.508], [8.234, 5.179, 7.606], [7.922, 8.585, 11.522], [5.866, 0.78, 7.495], [6.762, 5.489, 20.903], [6.638, 5.506, 18.842], [5.013, 6.602, 20.612], [8.154, 4.537, 18.049], [6.76, 4.116, 22.376], [4.952, 6.47, 18.034], [1.514, 2.825, 22.004], [6.922, 0.198, 18.838], [3.264, 4.116, 22.374], [5.543, 4.918, 13.307], [8.513, 8.076, 21.999], [1.604, 0.771, 17.672], [1.515, 9.331, 20.417], [8.642, 9.462, 17.137], [8.284, 8.056, 18.444], [10.514, 0.389, 18.916], [3.262, 5.489, 20.901], [3.262, 9.366, 22.375], [10.263, 0.242, 20.899], [10.263, 4.119, 22.376], [3.263, 1.675, 22.43], [6.763, 6.925, 22.428], [1.821, 7.911, 18.647], [1.514, 4.08, 20.42], [10.339, 6.278, 16.742], [1.821, 7.75, 14.24], [4.977, 2.763, 15.044], [3.076, 6.031, 18.816], [4.527, 8.628, 14.176], [8.511, 4.08, 20.421], [8.513, 2.825, 22.003], [7.936, 2.519, 17.668], [10.263, 1.677, 22.428], [3.262, 6.925, 22.426], [5.013, 1.354, 20.613], [10.263, 6.928, 22.427], [6.284, 8.124, 18.25], [1.827, 6.773, 16.841], [5.601, 0.531, 16.54], [8.511, 9.33, 20.415], [10.355, 7.629, 18.487], [6.877, 4.304, 16.186], [3.338, 0.267, 18.752], [3.802, 8.333, 17.797], [8.512, 6.605, 20.612], [9.975, 5.093, 18.596], [1.479, 9.286, 17.197], [6.591, 2.295, 16.068], [4.703, 6.784, 16.008], [0.471, 4.536, 16.242], [8.858, 0.755, 17.973], [6.762, 0.24, 20.903], [2.857, 10.268, 15.444], [4.509, 4.58, 17.316], [10.262, 9.368, 22.369], [1.514, 8.075, 22.0], [5.012, 9.327, 20.418], [1.514, 1.357, 20.612], [5.158, 9.939, 18.194], [2.465, 4.513, 17.133], [5.014, 4.078, 20.418], [6.764, 1.675, 22.429], [6.763, 9.366, 22.374], [5.013, 8.073, 22.002], [9.984, 1.242, 13.391], [8.512, 1.356, 20.612], [3.262, 0.24, 20.904], [4.996, 4.834, 15.253], [1.512, 6.605, 20.611], [3.099, 8.241, 15.714], [10.262, 5.491, 20.904], [5.014, 2.824, 22.001], [10.316, 9.777, 14.976], [8.34, 6.483, 17.164], [1.258, 5.128, 10.762], [4.391, 0.666, 14.178], [2.256, 6.957, 10.236], [2.994, 4.665, 15.23], [10.315, 1.181, 16.61], [2.284, 2.559, 17.135], [1.142, 3.185, 14.199]]}, "run_times": ["melt and quench of 2 cells with the learned potential PET-MAD, 64 runs (153 atoms): 1,863 to 4,908 s each on 4 vCPUs (AMD EPYC, Intel Xeon).", "r²SCAN relaxation, 128 runs (153 atoms): 119 to 816 s each on 16 vCPUs (AMD EPYC, Intel Xeon).", "HSE06 single point, 4 runs (153 atoms): 329 to 444 s each on 16 vCPUs (AMD EPYC)."]}